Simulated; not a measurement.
{"title": "Diffusion of Ta through Ni₂Al₃, by Ni vacancies", "series": ["Guests in Ni₂Al₃, on the Ni site", "Ta in intermetallic compounds, on a host atom's site"], "method": "Plane-wave PAW DFT in our DFT code, in a neutral periodic cell of the ideal crystal, of fixed size, at 0 K, with no zero-point energy or spin–orbit coupling. The learned potential PET-MAD-S 1.6 proposed starting structures, and gives none of the values. r²SCAN relaxed them with quicker settings: a 2×2×2 k-mesh, a smearing of 0.2 eV, coarser grids, larger cores for a host's late metals, and plane waves that fade out around 390 eV. r²SCAN's energies are single points at those structures, on a 6×6×6 mesh (interpolated from a coarser one) with that cutoff at 510 eV and a search for lower electronic and magnetic states, and are extrapolated from a smearing of 0.1 eV to none. PBEsol, RPBE and optB86b-vdW gave single points on the coarse mesh, with spin only where r²SCAN has moments and with those structures stretched to each one's own lattice, and take r²SCAN's correction for the mesh. Tantalum has 13 valence electrons.", "search": "The potential found 49 forms and tried 164 paths between them. r²SCAN then made 29 relaxations, screened the saddles that could matter by single points, and made 17 climbing-image elastic bands, from bent starts. No saddle's vibrations were calculated. The search allows one vacancy, within 5.8 Å of the guest, and at most one host atom on a wrong site, so it leaves out clusters of vacancies. This is diffusion through the perfect lattice, while in a real film grain boundaries are often much faster.", "definitions": "The migration barrier is the highest saddle of the lowest path found on which the guest can travel without end, over the defect's lowest form. The pair has to travel as a whole, so the vacancy must also get round the guest, or leave it and come back. A binding energy is positive where the two attract. The activation energies are the highest saddle over the lone guest on its site, with and without the cost of making the vacancy, and hold at low temperature while few guests are paired. But where a vacancy costs less than the binding energy, most guests on these sites are paired in equilibrium, so the one with equilibrium vacancies counts from the pair, and equals the migration barrier. Clusters aren't allowed for. A guest that prefers another sort of site has to pay that difference too. A removed host atom goes to a reservoir at either of two limits. Each is where the host meets that pure element (face-centred cubic Ni; face-centred cubic Al) or, if that comes first, where the other element's vacancies cost nothing. Each method has its own limits, which are named as in r²SCAN. These are outer bounds, which ignore antisites, the host's other compounds and any that the guest would form. A relaxation volume is by how much the defect would swell the crystal at a fixed shape (which the bulk modulus also assumes), and directions are on the conventional cell's three axes.", "known_errors": "Against measurements, the main method's activation energies with equilibrium vacancies, taken at a pure element's chemical potential or midway between the two and not at these records' narrower limits, were 51% off on average (2.25 eV, and at worst 101% too high, for Mo in MoSi₂) for 10 cases in TiC, ZrC, NbC, NiAl, MoSi₂, TiSi₂, CoSi₂ and TiN, and 9 were too high. That misses our mark for the values. The other functionals erred alike. The cell's size and the search's limits explain a part. The rest, which wasn't tested, is probably that real samples are off stoichiometry, and diffuse by clusters of defects or along boundaries. So diffusion in a real film may be many decades faster. The barrier wasn't checked apart from the other terms. In tests, a final mesh 1.6 times as dense moved 9 barriers by 0.01 eV on average (0.4% of their size, and 0.03 eV at most), and 21 vacancies' formation energies by 0.03 eV on average (1.4% of their size, and 0.13 eV at most). Cells of twice the size moved 14 barriers by 0.09 eV on average (3.0% of their size, and 0.39 eV at most), and 12 vacancies' formation energies by 0.07 eV on average (2.3% of their size, and 0.29 eV at most). VASP in our DFT code's place moved 7 barriers by 0.01 eV on average (0.3% of their size, and 0.02 eV at most), and 4 vacancies' formation energies by 0.01 eV on average (0.3% of their size, and 0.02 eV at most). The search can miss a lower path or form. Of 53 routes that a test searched again, twice as hard and with other potentials, 4 ended with a saddle or a resting form over 0.1 eV lower, and 2 with one that much higher, by up to 23% of the barrier. Binding energies are less sure in proportion. The denser mesh moved 7 of them by 0.03 eV on average (9% of their size, and 0.06 eV at most), and the larger cells moved 10 by 0.04 eV (10%, and 0.14 eV at most).", "doubts": ["Some of these results are doubtful; see the notes after them."], "host": {"name": "Ni₂Al₃", "structure": "Ni₂Al₃ type", "space_group": "P-3m1 (164)", "r²SCAN lattice constants, Å": [4.005, 4.005, 4.869], "r²SCAN bulk modulus, GPa": 145, "supercell": "90 sites, at least 11.96 Å from their images", "formation energy, eV per atom": {"r²SCAN": -0.64, "PBEsol": -0.62, "RPBE": -0.6, "optB86b-vdW": -0.62}, "r²SCAN mean Bader charges, e": {"Ni": -2.75, "Al": 1.83}, "r²SCAN chemical potentials, in eV from the pure elements'": {"Ni-rich": {"Ni": 0.0, "Al": -1.06}, "Al-rich": {"Ni": -1.6, "Al": 0.0}}}, "values": {"migration barrier, eV": {"r²SCAN": 2.41, "PBEsol": 2.28, "RPBE": 2.1, "optB86b-vdW": 2.19}, "vacancy's formation energy, eV": {"against pure Ni": {"r²SCAN": 2.1, "PBEsol": 2.05, "RPBE": 1.93, "optB86b-vdW": 1.96}, "Ni-rich": {"r²SCAN": 2.1, "PBEsol": 2.05, "RPBE": 1.93, "optB86b-vdW": 1.96}, "Al-rich": {"r²SCAN": 0.5, "PBEsol": 0.5, "RPBE": 0.44, "optB86b-vdW": 0.42}}, "activation energy with equilibrium vacancies, eV": {"Ni-rich": {"PBEsol": 2.89, "RPBE": 2.74, "optB86b-vdW": 2.83}, "Al-rich": {"r²SCAN": 2.41, "PBEsol": 2.28, "RPBE": 2.1, "optB86b-vdW": 2.19}}, "binding energy of the lowest pair, eV": {"PBEsol": 1.43, "RPBE": 1.28, "optB86b-vdW": 1.32}, "activation energy at a fixed concentration of vacancies, eV": {"PBEsol": 0.85, "RPBE": 0.82, "optB86b-vdW": 0.87}, "r²SCAN binding energy of a pair 4.15 Å apart, partly with the quicker settings, eV": 0.29, "the path's highest hop that moves the guest": {"in which": "an atom of Al moves 2.38 Å and the guest moves 2.31 Å", "its top over the lowest pair, eV": {"r²SCAN": 2.19, "PBEsol": 2.17, "RPBE": 2.03, "optB86b-vdW": 2.09}}, "directions": "That barrier is for travel within the (0 0 1) plane or any equivalent. A vacancy that goes further than 5.8 Å from the guest wasn't tried, and might open more directions at that barrier."}, "rates": {"about": "Each is log₁₀ of a rate in s⁻¹, as ν exp(−E/kT) with that functional's energy. ν is 5.2 THz, the frequency in a sine-shaped well of the limiting hop's r²SCAN height, length and mass. That leaves out the entropy and the number of equivalent hops, which can add two or more decades, and an error of 0.1 eV is 0.75 decades at 400 °C.", "one pair's passages over the highest saddle": {"100 °C": {"r²SCAN": -19.9, "PBEsol": -18.0, "RPBE": -15.6, "optB86b-vdW": -16.9}, "400 °C": {"r²SCAN": -5.4, "PBEsol": -4.3, "RPBE": -3.0, "optB86b-vdW": -3.7}, "800 °C": {"r²SCAN": 1.4, "PBEsol": 2.0, "RPBE": 2.9, "optB86b-vdW": 2.4}}}, "the lowest form, in r²SCAN": {"form": "The guest lies off the sites, 2.36 Å from the nearest. Empty sites: Ni (3.8 Å from the guest), Ni (3.8 Å from the guest).", "guest's nearest atoms' distances, Å": {"Al": [2.6, 2.6, 2.61, 2.63, 2.63, 2.63, 2.71, 2.79], "Ni": [2.77, 2.77, 2.84, 2.84, 2.84, 2.89]}, "guest's Bader charge, e": -0.64, "guest's Bader volume, Å³": 19.8, "guest's moment, μB": 0.0, "relaxation volume, Å³": 7.7, "atoms around the guest (x y z from it, Å)": "Al -2.14 1.24 -0.80; Al 2.14 1.24 -0.80; Al 0.00 -2.53 -0.65; Al -2.16 -1.24 0.84; Al 2.16 -1.24 0.84; Al 0.00 2.50 0.81; Al 0.00 0.14 -2.71; Ni -1.94 -1.15 -1.61; Ni 1.94 -1.15 -1.61; Al 0.00 -0.02 2.79; Ni 0.00 2.33 -1.62; Ni 1.94 1.11 1.75; Ni -1.94 1.11 1.75; Ni 0.00 -2.27 1.79"}, "the highest saddle, in r²SCAN": {"on a hop in which": "an atom of Ni moves 2.72 Å", "guest's nearest atoms' distances, Å": {"Al": [2.58, 2.59, 2.62, 2.65, 2.66, 2.68, 2.81, 2.86], "Ni": [2.6, 2.7, 2.77, 2.94, 3.0, 3.01]}, "guest's Bader charge, e": -0.57, "guest's Bader volume, Å³": 20.3, "guest's moment, μB": 0.0, "relaxation volume, Å³": 12.7, "atoms around the guest (x y z from it, Å)": "Al 0.07 -2.54 -0.48; Al 2.22 1.20 -0.58; Ni -1.88 -1.06 -1.46; Al -0.04 2.45 0.92; Al -2.07 -1.28 1.06; Al -2.41 1.09 -0.30; Al 2.16 -1.23 1.01; Ni -0.94 1.61 -1.95; Ni 2.05 -1.17 -1.46; Al 0.49 0.11 -2.77; Al 0.01 -0.02 2.86; Ni 1.95 1.13 1.89; Ni 0.03 -2.27 1.96; Ni -1.94 1.12 2.00"}, "path": {"about": "Energies here are r²SCAN's with the quicker settings, over form A, which is the lowest with the final ones. These hops can be repeated without end, and each round advances the guest by 4.0 Å along [1 1 0] on average.", "forms": {"A": {"energy, eV": 0.0, "form": "The guest lies off the sites, 2.36 Å from the nearest. Empty sites: Ni (3.8 Å from the guest), Ni (3.8 Å from the guest)."}, "B": {"energy, eV": 0.17, "form": "The guest lies off the sites, 2.23 Å from the nearest. Empty sites: Ni (2.8 Å from the guest), Ni (3.7 Å from the guest)."}, "C": {"energy, eV": 0.26, "form": "The guest lies off the sites, 2.39 Å from the nearest. Empty sites: Ni (2.9 Å from the guest), Ni (3.9 Å from the guest)."}, "D": {"energy, eV": 1.31, "form": "The guest is on a site of Al, 0.2 Å from its centre. Empty or shared site: Ni (2.4 Å from the guest). An atom of Al (2.6 Å from the guest) stands on a site of Ni."}}, "hops": [{"from": "A", "to": "B", "in which": "an atom of Ni moves 2.7 Å", "top, eV": 2.0}, {"from": "B", "to": "A", "in which": "an atom of Ni moves 2.7 Å", "top, eV": 2.0}, {"from": "A", "to": "C", "in which": "an atom of Ni moves 2.72 Å", "top, eV": 2.42}, {"from": "C", "to": "D", "in which": "an atom of Al moves 2.38 Å and the guest moves 2.31 Å", "top, eV": 2.23}, {"from": "D", "to": "C", "in which": "an atom of Al moves 2.38 Å and the guest moves 2.31 Å", "top, eV": 2.23}, {"from": "C", "to": "A", "in which": "an atom of Ni moves 2.72 Å", "top, eV": 2.42}]}, "notes_on_the_results": {"doubts": ["In r²SCAN the guest and a vacancy on the Ni sites still attract by 0.29 eV when 4.15 Å apart. If that comes from the cell's size, that site's solution, binding and activation energies are off by up to as much.", "A host atom's hop limits the path, and atoms can take wrong sites well under its top. Cycles with two host atoms on wrong sites weren't tried, so the barrier is an upper bound."]}, "run_times": ["r²SCAN relaxation of the perfect supercell, in our DFT code (90 atoms): 26 s on 16 vCPUs (AMD EPYC).", "r²SCAN single points at the full cutoff, on the fine mesh with a search for lower electronic states, and on the coarse mesh, in our DFT code, 7 runs (89 to 90 atoms): 25 to 31 s each on one H100.", "single points in PBEsol, RPBE, optB86b-vdW, in our DFT code, 4 runs (89 to 90 atoms): 9 to 25 s each on one H100.", "relaxations of a reference crystal or molecule in each functional, in our DFT code, 8 runs (1 to 5 atoms): 5 to 34 s each on 8 vCPUs (AMD EPYC, Intel Xeon).", "a search for forms and paths with the learned potential PET-MAD-S 1.6, which only proposes structures (89 atoms): 2,528 s on 8 vCPUs (AMD EPYC).", "a stretch of the search for the lowest path, which is many r²SCAN relaxations and elastic bands, in our DFT code (89 atoms): 226 s on one H100.", "a search for single sites' forms with the learned potential PET-MAD-S 1.6, which only proposes structures, 2 runs (89 to 90 atoms): 68 to 301 s each on 4 vCPUs (AMD EPYC, Intel Xeon).", "r²SCAN relaxations of one site, in our DFT code, 2 runs (89 to 90 atoms): 50 to 140 s each on 8 vCPUs (AMD EPYC, Intel Xeon Platinum 8488C)."]}